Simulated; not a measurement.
{"formula": "Ni6AlSi", "space_group": "P4/mmm", "property": "electric field gradients and quadrupole couplings", "method": {"name": "r²SCAN", "program": "our DFT code", "known_error": "In our tests on 74 crystals, none a known magnet or with a U, 83 quadrupole couplings lay typically 10% from the measured ones, but small ones can be far off, and in four salts with nearly degenerate d orbitals Fe's Mössbauer splittings were mostly 1.6 to 3 times too large."}, "notes": ["The gradients are for atoms at rest. Vzz is the tensor's principal value of largest size. A coupling is the size of eQVzz/h, for the isotope's tabulated quadrupole moment Q (Stone, IAEA, INDC(NDS)-0833, 2021). A site's number counts its element's sites in the structure's order.", "The gradients are those of the magnetic state, whose order, uneven filling of the orbitals or slight distortion can give a site a gradient or an asymmetry that the structure's symmetry forbids. Where it makes a site's atoms differ, the largest is given. An NQR line leaves out the hyperfine field of that order, which would split it."], "caution": "Some of these results are doubtful; see the notes after them.", "values": {"sites": {"Ni1": {"Vzz_1e21_V_per_m2": -2.23, "asymmetry": 0.0, "isotope": "61Ni", "quadrupole_coupling_size_MHz": 8.72, "highest_NQR_line_MHz": 4.36}, "Ni2": {"Vzz_1e21_V_per_m2": -3.73, "asymmetry": 0.0, "isotope": "61Ni", "quadrupole_coupling_size_MHz": 14.6, "highest_NQR_line_MHz": 7.3}, "Ni3": {"Vzz_1e21_V_per_m2": -3.03, "asymmetry": 0.07, "isotope": "61Ni", "quadrupole_coupling_size_MHz": 11.9, "highest_NQR_line_MHz": 5.95}, "Al": {"Vzz_1e21_V_per_m2": 0.14, "asymmetry": 0.0, "Vzz_axis": "along c", "isotope": "27Al", "quadrupole_coupling_size_MHz": 0.51, "highest_NQR_line_MHz": 0.153}, "Si": {"Vzz_1e21_V_per_m2": -0.12, "asymmetry": 0.0}}}, "structure": {"cell": {"a": 3.497, "c": 6.985}, "sites": [["Ni", "1a", 0, 0, 0], ["Ni", "1b", 0, 0, 0.5], ["Ni", "4i", 0, 0.5, 0.2569], ["Al", "1c", 0.5, 0.5, 0], ["Si", "1d", 0.5, 0.5, 0.5]], "relaxed_in": "r²SCAN", "starting_structure": "a calculated one from the Materials Project"}, "ground_state": {"method": "r²SCAN", "program": "our DFT code", "energy_above_hull_meV_per_atom": 0, "magnetic_order": "ferromagnetic"}, "notes_on_the_results": {"notes": ["By Löwdin's projections, Al's p orbital along the axis of Vzz holds 0.84 electrons, and the two across it 0.84 each on average. These counts move charge from anions to cations, so they compare only between sites with like neighbours, and to about 0.03 electron. In our tests an imbalance of under 0.2 electron followed the gradient poorly.", "The gradient at Ni1, Ni2 and Ni3 is less sure than the known error says. In our repeats of gradients over 0.3 × 10²¹ V/m² that passed our other checks, our DFT code's and VASP's sizes differed by over a quarter at 17 of 48 sites of Ni and 12 of 44 of Ir, against 4% of all others.", "At Ni1, Ni2, Ni3 and Si, a coarser mesh of k-points may change the gradient by up to a quarter, or by 0.04 × 10²¹ V/m² where it is small.", "The remaining notes are on the crystal's structure and ground state.", "DFT often gives a metal weak moments that the real one lacks, so this one's may not be real."]}, "run_times": {"this_property": ["Our DFT code, r²SCAN single point with electric field gradients, 2 runs (8 atoms, spin-polarised): 36 s (2,250 k-points) and 48 s (4,624 k-points) on 16 vCPUs (AMD EPYC).", "Our DFT code, r²SCAN single point (8 atoms, 980 k-points, spin-polarised): 71 s on 4 vCPUs (AMD EPYC).", "Together these used 27 vCPU-minutes."]}}